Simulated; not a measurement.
{"formula": "TiRuRhAl", "space_group": "F-43m", "property": "dielectric response", "method": {"name": "r²SCAN perturbation theory, at 0 K", "program": "dft", "known_error": "In our tests against measurements, in r²SCAN, electronic permittivities were typically 5% off (81 crystals)."}, "notes": ["The remaining notes are on the crystal's structure and ground state.", "In an intermetallic compound, boride, carbide or silicide of a transition metal, the gap in r²SCAN can be too wide as well as too narrow."], "caution": "Some of these results are doubtful; see the notes after them.", "values": {"static_permittivity": null, "electronic_permittivity": null, "ionic_permittivity": null, "refractive_index": null, "principal_refractive_indices": null, "birefringence": null, "reflectance_below_the_gap": null, "electronic_polarisability_Å3_per_formula_unit": null, "static_permittivity_tensor": null, "electronic_permittivity_tensor": null, "born_charges_e": null, "infrared_active_frequencies_cm-1": null, "permittivity_that_each_adds": null, "other_optical_frequencies_cm-1": null, "highest_polar_longitudinal_frequency_cm-1": null}, "structure": {"cell": {"a": 6.048}, "sites": [["Ti", "4a", 0, 0, 0], ["Ru", "4c", 0.25, 0.25, 0.25], ["Rh", "4d", 0.75, 0.75, 0.75], ["Al", "4b", 0.5, 0.5, 0.5]], "relaxed_in": "r²SCAN", "starting_structure": "a calculated one from the Alexandria database"}, "ground_state": {"method": "r²SCAN", "program": "dft", "energy_above_hull_meV_per_atom": 0, "magnetic_order": "none"}, "notes_on_the_results": {"notes": ["The k-mesh may be coarse for the vibrations. It wasn't refined further, since a small error in their forces would change the static permittivity by under 4%.", "The numbers that follow are only as calculated, and are too unsure to count as results. In r²SCAN the gap is only 0.08 eV, under our limit of 0.1 eV, below which the response to a field may not be converged.", "Electronic permittivity ε∞, with the ions held: 57.49. Well below the gap and above the vibrations, the mean gives a refractive index of 7.582. The least direct gap is only 0.11 eV in r²SCAN, whose gaps are usually too narrow, so the electronic permittivity and the figures that grow with it may be too large. In our tests r²SCAN's ε∞ was 7% above measurement in GaAs, but 29% in Cu₂O, whose band edge has d states.", "Born charges in e, as means over directions: Ti +6.06, Ru −4.70, Rh −4.38, Al +3.02.", "Static permittivity, with the ions free and the cell held: 77.7. Of the 20.2 that the ions add to the mean permittivity, 17.6 comes from the vibration at 254 cm⁻¹ (kinetic energy 69% Ti and 26% Ru). The lowest vibration that adds 0.1 or more is at 239 cm⁻¹ (60% Rh and 35% Ru), and adds 1.27. The polar vibrations' mean frequency, weighted by what each adds and taken over inverse squares, is 256 cm⁻¹.", "Optical vibrations at Γ, without the longitudinal shift, in cm⁻¹: 239* (×3), 254* (×3), 324* (×3). Those marked * are infrared-active. The lowest optical vibration's kinetic energy is 60% Rh and 35% Ru, and the highest one's 87% Al. With the field that a long polar wave brings, the highest frequency in any direction is 331 cm⁻¹, and that vibration's kinetic energy is 89% Al."]}, "run_times": {"this_property": ["r²SCAN DFPT Γ-point phonons, permittivity and Born charges with their ground state (4 atoms, 9×9×9 k-mesh, 33×33×33 k-mesh for the density and further k-points of its own for the field's response): 2.1 min on 4 vCPUs (AMD EPYC)."]}}